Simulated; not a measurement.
{"formula": "CuNiCo4Se8", "space_group": "F-43m", "property": "optical response and colour of a metal", "method": {"name": "r²SCAN", "program": "dft", "known_error": "In our tests on 21 metals, its reflectance near 633 nm missed the measured one by 4 percentage points in the median, but by 19 to 28 in copper, TiN and AuAl₂, and in an earlier test by 38 in VN."}, "notes": ["The spectrum is that of independent particles, without local fields or spin–orbit coupling. The free electrons' damping isn't calculated, but taken as 0.1 eV. The transitions between bands are smeared by 0.1 eV, and their lifetimes, which would smooth peaks and dips, are left out.", "A reflectance is a flat surface's at normal incidence, and the colour is that of its mirror reflection in daylight. They and ε are means over polarisations. The film is free-standing and has that mean ε, and the sunlight is AM1.5G. The sphere is far smaller than the wavelength, and a value for a range is a mean over photon energy.", "The lowest plasmon is taken as the first energy at which ε₁ rises through zero with an ε₂ under 2, or under 5 if that zero is sharp. The strongest peak of energy loss can lie far higher. Over 8 eV ε₁ often grazes zero, so the plasmon can be many eV wide, and another zero could have counted. Its energy hasn't been tested against measurement."], "values": {"unscreened_plasma_energy_of_free_electrons_eV": 2.7, "lowest_plasmon_eV": 20.8, "interband_onset_eV": null, "reflectance_percent": {"450 nm": 44, "550 nm": 47, "633 nm": 49, "650 nm": 48}, "permittivity_at_633_nm": {"ε1": 4.3, "ε2": 18}, "interband_ε2": {"0.5 eV": 52, "0.75 eV": 18, "1 eV": 11, "1.25 eV": 14, "1.5 eV": 20, "2 eV": 18, "3 eV": 11, "5 eV": 4.5}, "colour_CIELAB": {"L*": 75, "a*": -1, "b*": 4, "C*": 4}, "sunlight_absorbed_by_an_opaque_piece_percent": 51, "daylight_through_a_10_nm_film_percent": 27, "absorption_of_a_small_sphere_in_water_um2_per_um3": {"400 to 700 nm": 17, "700 to 1350 nm": 5.7}, "mean_interband_ε2_from_800_to_2500_nm": 21}, "structure": {"cell": {"a": 9.893}, "sites": [["Cu", "4a", 0, 0, 0], ["Ni", "4c", 0.25, 0.25, 0.25], ["Co", "16e", 0.6253, 0.6253, 0.6253], ["Se", "16e", 0.3842, 0.3842, 0.3842], ["Se", "16e", 0.8632, 0.8632, 0.8632]], "relaxed_in": "r²SCAN", "starting_structure": "a guess, made by putting other elements into another crystal's structure, and relaxing or resizing it with learned potentials"}, "ground_state": {"method": "r²SCAN", "program": "dft", "energy_above_hull_meV_per_atom": 4, "magnetic_order": "none"}, "notes_on_the_results": {"notes": ["The mean ε₁ first rises through zero at 0.44 eV, but with an ε₂ of 56 that is too damped to count as a plasmon. The lowest zero that is sharp, or has little loss, is the plasmon at 20.80 eV.", "Up to 8 eV, the mean ε₂ of the transitions between bands has local peaks of 52 at 0.5 eV, 21 at 1.6 eV and 6.6 at 5.3 eV. It is already over 1 at 0.3 eV, the lowest energy that is looked at, so no onset is given. A clear window, in which it stays under 1 just above the plasmon, is looked for only where the plasmon lies under 5 eV.", "Between 0.5 and 5 eV, a small sphere of it in water absorbs with its most prominent peak at 4.48 eV, where its cross-section for each volume is 74 μm² per μm³ and ε is −0.58 + 4.5i. The sphere's plasmon needs ε₁ near −3.5 and a small ε₂."]}, "run_times": {"this_property": ["r²SCAN single point with independent-particle optics (14 atoms, 7×7×7 k-mesh, 215 bands, k·p interpolation between the k-points): 82 s on 4 vCPUs (AMD EPYC)."]}}